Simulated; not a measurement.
{"material": "amorphous Si₀.₉Al₀.₁O₁.₄₂N₀.₃₅ on 4H-SiC", "family": "amorphous insulators on GaN and silicon carbide", "design": {"channel": "4H-SiC", "host": "Si", "guest": "Al", "share": 0.1, "nitrogen": 0.2}, "what": "one cell of amorphous Si₀.₉Al₀.₁O₁.₄₂N₀.₃₅", "formula": "Al4N16O60Si39", "method": "Quenched from the melt with the learned potential PET-MAD, which also gave the vibrations, and relaxed with its cell in r²SCAN (our DFT code). The gap with vibrations is from one snapshot, so its difference from the gap at rest is noisy. A gap is at Γ. It passes over one filled level for every 20 anions, and up to as many empty ones that are spread over fewer than ten atoms. The optical permittivity is from r²SCAN in VASP.", "check_against_measurements": {"summary": "Barriers for holes were compared with 18 photoemission values from three groups, mostly of simple oxides on GaN. A change of insulator within one group's values was 0.63 eV off, against 1.03 eV for predicting no change, but among the metal oxides alone it was hardly better than predicting no change. Barriers for electrons failed the same check (1.6 eV off, no better than no change), and oxynitrides, the interface's own dipole and the other properties are unchecked.", "properties": {"barrier for holes": {"bar": "missed, with an error in a change of 0.63 eV, where 0.5 was allowed and predicting no change gives 1.03", "least_change_taken_as_resolved": "0.65 eV"}}, "failed": {"barrier for electrons": "an error in a change of 1.63 eV, against a bar of 0.50 and 1.60 for predicting no change"}}, "known_limit": "Against 12 measured cases on GaN and SiC, ten of this method's conduction edges were within about 0.8 eV, as often high as low. MgO's was about 3 eV too low, and that of an oxide of Al and Ti 1.5 eV too high. So a change in the barrier for electrons between insulators was no better than predicting none.", "caveats": ["By our own rule, a cell is partly crystallised if its cations' strongest Bragg peak is over half a perfect crystal's. Glassy ones have 0.15 to 0.4 of it, and some lie between.", "The hybrid's gaps of these glasses can miss those of real films by about 2 eV either way. Silica's is 9.9 eV against a measured 8.9 (Afanas'ev and Stesmans, 2000), and MgO's barriers on GaN are 2.3 eV for holes and 0.1 for electrons, against a measured 1.2 and 2.8 (Supardan and colleagues, 2019)."], "quench_ps": 13.8, "partly_crystallised": false, "density_g_cm3": 2.406, "optical_permittivity_zz": 2.486, "gap_ev": {"r2scan": 4.766, "hse06": 5.78, "dielectric_dependent_pbe0": 7.97, "dielectric_dependent_pbe0_with_vibrations": 7.662}, "cations": {"Al": {"anions_around": 3.75, "median_bond_angstrom": 1.742}, "Si": {"anions_around": 4.0, "median_bond_angstrom": 1.634}}, "largest_force_left_ev_angstrom": 0.05, "structure_from_learned_potential": {"lattice_angstrom": [[11.808, 0.0, 0.0], [0.0, 11.808, 0.0], [0.0, 0.0, 11.808]], "sites_fractional": [["O", 0.6117, 0.4647, 0.4099], ["Si", 0.2192, 0.2554, 0.0456], ["Si", 0.8507, 0.046, 0.6566], ["Al", 0.9497, 0.4047, 0.7149], ["Si", 0.7801, 0.9494, 0.8785], ["O", 0.8244, 0.7188, 0.784], ["O", 0.8735, 0.5639, 0.9315], ["O", 0.3794, 0.242, 0.7118], ["O", 0.7602, 0.0398, 0.5478], ["Si", 0.0368, 0.9748, 0.5144], ["N", 0.4707, 0.3856, 0.8133], ["Si", 0.5282, 0.5205, 0.5019], ["O", 0.8119, 0.4538, 0.1234], ["N", 0.4354, 0.3357, 0.3341], ["Si", 0.7738, 0.3297, 0.1653], ["Si", 0.1658, 0.6407, 0.9162], ["O", 0.533, 0.9461, 0.2404], ["Si", 0.1247, 0.1583, 0.3526], ["N", 0.4546, 0.4092, 0.5644], ["Si", 0.0494, 0.5768, 0.6071], ["O", 0.5479, 0.0461, 0.456], ["N", 0.6153, 0.2545, 0.641], ["N", 0.2508, 0.3102, 0.9101], ["O", 0.0298, 0.995, 0.9926], ["O", 0.8889, 0.717, 0.3338], ["N", 0.925, 0.9046, 0.453], ["Si", 0.5642, 0.4042, 0.2958], ["O", 0.1717, 0.6553, 0.6403], ["Si", 0.3907, 0.727, 0.4738], ["N", 0.0178, 0.6801, 0.5123], ["O", 0.2482, 0.3917, 0.4725], ["O", 0.0484, 0.7008, 0.8676], ["Si", 0.4987, 0.3309, 0.6768], ["O", 0.2557, 0.8353, 0.7422], ["O", 0.8716, 0.0714, 0.1232], ["O", 0.1856, 0.9058, 0.1079], ["O", 0.8864, 0.6623, 0.1233], ["O", 0.6488, 0.91, 0.879], ["Si", 0.8072, 0.9879, 0.4167], ["Si", 0.3027, 0.9561, 0.7843], ["O", 0.8066, 0.3765, 0.7203], ["O", 0.0966, 0.3202, 0.0435], ["Si", 0.9059, 0.1413, 0.2391], ["Si", 0.1329, 0.3372, 0.5256], ["Si", 0.9049, 0.7603, 0.4637], ["O", 0.2256, 0.9901, 0.8912], ["Al", 0.6166, 0.1056, 0.5724], ["Si", 0.164, 0.0008, 0.0139], ["Si", 0.5406, 0.685, 0.6782], ["O", 0.7362, 0.2553, 0.0582], ["O", 0.3128, 0.3004, 0.1347], ["O", 0.0755, 0.2666, 0.4235], ["O", 0.807, 0.7497, 0.5625], ["Si", 0.3759, 0.2813, 0.8513], ["O", 0.4147, 0.1645, 0.9098], ["N", 0.2564, 0.7463, 0.4446], ["Si", 0.5541, 0.5964, 0.1048], ["Si", 0.363, 0.2412, 0.2484], ["O", 0.3613, 0.2026, 0.5115], ["O", 0.8198, 0.1649, 0.7117], ["O", 0.789, 0.0804, 0.9152], ["O", 0.4602, 0.5562, 0.0137], ["Si", 0.81, 0.5713, 0.0562], ["Si", 0.9515, 0.7419, 0.2127], ["O", 0.5872, 0.0324, 0.6945], ["Si", 0.6945, 0.1657, 0.968], ["Si", 0.3749, 0.3367, 0.4661], ["N", 0.8219, 0.9295, 0.7376], ["O", 0.173, 0.2408, 0.6213], ["O", 0.9799, 0.054, 0.6124], ["O", 0.0458, 0.1317, 0.2461], ["O", 0.3158, 0.7674, 0.2109], ["O", 0.2766, 0.6338, 0.8266], ["Si", 0.9219, 0.9574, 0.0693], ["O", 0.5997, 0.5919, 0.5945], ["Si", 0.5652, 0.9306, 0.3857], ["Si", 0.5698, 0.9198, 0.7655], ["N", 0.4792, 0.8176, 0.4011], ["O", 0.6655, 0.3243, 0.2507], ["O", 0.8456, 0.8842, 0.979], ["O", 0.5272, 0.6322, 0.8013], ["O", 0.2081, 0.7035, 0.0262], ["Si", 0.9258, 0.6445, 0.8352], ["O", 0.6683, 0.2456, 0.8579], ["Si", 0.2884, 0.7075, 0.7097], ["Al", 0.4733, 0.5245, 0.8761], ["O", 0.4378, 0.5994, 0.4363], ["Si", 0.4656, 0.0409, 0.9446], ["N", 0.4405, 0.947, 0.8324], ["Si", 0.1188, 0.3772, 0.9181], ["O", 0.8856, 0.2758, 0.2177], ["O", 0.2854, 0.0472, 0.6791], ["N", 0.8342, 0.101, 0.3486], ["O", 0.9645, 0.5643, 0.7233], ["Si", 0.7692, 0.7999, 0.6857], ["O", 0.089, 0.7241, 0.2124], ["O", 0.1323, 0.5114, 0.935], ["Si", 0.2907, 0.1718, 0.6255], ["O", 0.6777, 0.6009, 0.0396], ["O", 0.254, 0.1852, 0.3116], ["O", 0.2064, 0.1219, 0.061], ["N", 0.4061, 0.7115, 0.6271], ["Si", 0.728, 0.2651, 0.7346], ["O", 0.5455, 0.4975, 0.1998], ["N", 0.0491, 0.435, 0.5894], ["Al", 0.4525, 0.796, 0.2455], ["O", 0.4098, 0.9878, 0.0609], ["O", 0.0284, 0.3491, 0.8236], ["Si", 0.5069, 0.0451, 0.1437], ["O", 0.939, 0.8726, 0.175], ["O", 0.4581, 0.1495, 0.2146], ["O", 0.1232, 0.0506, 0.4392], ["Si", 0.146, 0.753, 0.5205], ["O", 0.7013, 0.9031, 0.3855], ["O", 0.5386, 0.7173, 0.161], ["Si", 0.2002, 0.7744, 0.145], ["N", 0.5853, 0.0838, 0.0235], ["O", 0.1112, 0.8757, 0.5721], ["N", 0.6214, 0.8047, 0.6873]]}, "structure_after_r2scan": {"lattice_angstrom": [[11.598, -0.278, 0.313], [-0.278, 11.915, -0.066], [0.313, -0.066, 11.939]], "sites_fractional": [["O", 0.6273, 0.4641, 0.4057], ["Si", 0.2227, 0.2649, 0.048], ["Si", 0.8549, 0.0362, 0.6546], ["Al", 0.9576, 0.4047, 0.7269], ["Si", 0.7769, 0.9506, 0.8825], ["O", 0.8191, 0.7159, 0.7882], ["O", 0.869, 0.5592, 0.929], ["O", 0.3791, 0.2445, 0.7123], ["O", 0.7645, 0.0189, 0.5505], ["Si", 0.0426, 0.9657, 0.5025], ["N", 0.4899, 0.3803, 0.8083], ["Si", 0.5419, 0.5181, 0.5012], ["O", 0.8176, 0.454, 0.123], ["N", 0.4396, 0.3367, 0.3348], ["Si", 0.777, 0.3278, 0.1572], ["Si", 0.1586, 0.6519, 0.9205], ["O", 0.5316, 0.9492, 0.235], ["Si", 0.1194, 0.1627, 0.3514], ["N", 0.4671, 0.4029, 0.5629], ["Si", 0.0458, 0.5756, 0.6042], ["O", 0.5557, 0.0427, 0.4526], ["N", 0.6238, 0.2458, 0.6359], ["N", 0.2597, 0.3234, 0.9149], ["O", 0.016, 0.0004, 0.0014], ["O", 0.8766, 0.7081, 0.3367], ["N", 0.9291, 0.8947, 0.4442], ["Si", 0.5707, 0.4067, 0.2953], ["O", 0.1647, 0.6618, 0.6362], ["Si", 0.3978, 0.7153, 0.4699], ["N", 0.0148, 0.6722, 0.5064], ["O", 0.2555, 0.3887, 0.4792], ["O", 0.0416, 0.7035, 0.8708], ["Si", 0.5099, 0.3262, 0.6715], ["O", 0.2532, 0.8424, 0.7305], ["O", 0.8548, 0.0677, 0.1383], ["O", 0.1713, 0.9215, 0.1121], ["O", 0.8956, 0.6605, 0.1207], ["O", 0.6401, 0.9169, 0.8807], ["Si", 0.8149, 0.9809, 0.4159], ["Si", 0.2962, 0.9601, 0.7848], ["O", 0.8128, 0.3681, 0.7282], ["O", 0.1011, 0.3296, 0.0525], ["Si", 0.9032, 0.1441, 0.2442], ["Si", 0.1339, 0.3345, 0.532], ["Si", 0.903, 0.7521, 0.4634], ["O", 0.213, 0.9874, 0.8923], ["Al", 0.6243, 0.0969, 0.5691], ["Si", 0.1527, 0.0094, 0.0156], ["Si", 0.5349, 0.6825, 0.6779], ["O", 0.7485, 0.26, 0.0446], ["O", 0.3217, 0.3019, 0.1341], ["O", 0.0726, 0.2631, 0.4337], ["O", 0.8071, 0.7476, 0.5698], ["Si", 0.3829, 0.2827, 0.8508], ["O", 0.411, 0.1667, 0.9096], ["N", 0.2636, 0.7135, 0.4335], ["Si", 0.5538, 0.5934, 0.1087], ["Si", 0.3665, 0.2457, 0.2469], ["O", 0.361, 0.2007, 0.5139], ["O", 0.8255, 0.1578, 0.7018], ["O", 0.797, 0.0813, 0.9158], ["O", 0.4711, 0.5392, 0.0155], ["Si", 0.8144, 0.5699, 0.0581], ["Si", 0.9426, 0.744, 0.2165], ["O", 0.5871, 0.0262, 0.6905], ["Si", 0.6986, 0.1649, 0.9641], ["Si", 0.3806, 0.3329, 0.4688], ["N", 0.824, 0.926, 0.7433], ["O", 0.1687, 0.241, 0.6274], ["O", 0.988, 0.0382, 0.6077], ["O", 0.0462, 0.1446, 0.2419], ["O", 0.309, 0.7936, 0.2052], ["O", 0.2639, 0.6479, 0.8228], ["Si", 0.9038, 0.9566, 0.0782], ["O", 0.6044, 0.5931, 0.5964], ["Si", 0.5689, 0.9305, 0.3777], ["Si", 0.5654, 0.9198, 0.7682], ["N", 0.4797, 0.8161, 0.3946], ["O", 0.6605, 0.3217, 0.2385], ["O", 0.8269, 0.8865, 0.987], ["O", 0.512, 0.6287, 0.7988], ["O", 0.1987, 0.7239, 0.025], ["Si", 0.9199, 0.6446, 0.8342], ["O", 0.6667, 0.2295, 0.8519], ["Si", 0.2812, 0.7137, 0.7051], ["Al", 0.4928, 0.5145, 0.8779], ["O", 0.4562, 0.5941, 0.4369], ["Si", 0.4591, 0.046, 0.9462], ["N", 0.4326, 0.9517, 0.8352], ["Si", 0.1259, 0.3891, 0.9289], ["O", 0.8794, 0.2738, 0.2169], ["O", 0.2784, 0.0522, 0.685], ["N", 0.8483, 0.1029, 0.3654], ["O", 0.9605, 0.565, 0.7237], ["Si", 0.7677, 0.7968, 0.6934], ["O", 0.0822, 0.7405, 0.2206], ["O", 0.1333, 0.5226, 0.9518], ["Si", 0.2865, 0.1742, 0.6301], ["O", 0.6838, 0.6047, 0.0477], ["O", 0.2527, 0.1939, 0.3132], ["O", 0.2015, 0.132, 0.0527], ["N", 0.4045, 0.7087, 0.6223], ["Si", 0.7324, 0.2542, 0.7302], ["O", 0.5505, 0.5019, 0.2071], ["N", 0.0527, 0.4344, 0.5952], ["Al", 0.447, 0.8, 0.2434], ["O", 0.3989, 0.9934, 0.0637], ["O", 0.0372, 0.3615, 0.8342], ["Si", 0.5012, 0.0466, 0.1425], ["O", 0.9185, 0.8704, 0.1793], ["O", 0.457, 0.1501, 0.2163], ["O", 0.1229, 0.0491, 0.424], ["Si", 0.1504, 0.7433, 0.5056], ["O", 0.7061, 0.903, 0.3714], ["O", 0.5245, 0.713, 0.158], ["Si", 0.1929, 0.7933, 0.1441], ["N", 0.5816, 0.0879, 0.0215], ["O", 0.1248, 0.8707, 0.5449], ["N", 0.6184, 0.8024, 0.6954]]}, "run_times": ["r²SCAN and HSE06 on the channel's crystal in our DFT code (8 atoms): 8 s on 16 vCPUs (Intel Xeon).", "melt, quench and vibrations of the glass with PET-MAD, 6 runs (119 atoms): 1,418 to 2,712 s each on 4 vCPUs (AMD EPYC, Intel Xeon).", "r²SCAN relaxation of the glass in our DFT code, 6 runs (119 atoms): 96 to 355 s each on 16 vCPUs (AMD EPYC, Intel Xeon).", "levels of the glass in our DFT code, once with HSE06 and twice with dielectric-dependent PBE0, 6 runs (119 atoms): 161 to 348 s each on 16 vCPUs (AMD EPYC, Intel Xeon).", "melt and quench of the insulator on the channel with PET-MAD, 10 runs (290 atoms): 1,422 to 2,674 s each on 16 vCPUs (AMD EPYC).", "r²SCAN relaxation of the stack in our DFT code, 10 runs (386 atoms): 155 to 430 s each on 16 vCPUs (Intel Xeon)."]}